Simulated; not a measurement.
{"formula": "Mg5NiO6", "space_group": "C2/m", "property": "effective masses", "method": {"name": "r²SCAN+U without spin–orbit coupling or phonons, as the bare bands' conductivity masses, averaged over each edge's carriers at 300 K", "program": "The DFT code and BoltzTraP2 26.3.1"}, "notes": ["A carrier's mass is the harmonic mean over directions.", "The distance to the next band is the least at one k-point, among the states within 0.1 eV of the edge.", "The moments are held in their order, which a real crystal may have lost at 300 K. Another order, even of nearly the same energy, can halve or double a heavy mass.", "Values are capped at 50 mₑ. A heavier mass is only rough, and the interpolation's noise can make it far too light.", "These masses can depend strongly on the U, and with the same U two codes differed by a quarter in one of our tests. Real carriers in such a crystal may hop as small polarons, which are left out.", "The remaining notes are on the crystal's structure and ground state.", "In our tests on oxides of divalent Mn or Ni, the gap in r²SCAN with a U was mostly too narrow, by up to 1.8 eV.", "r²SCAN+U can choose the wrong magnetic order, or give one to a crystal that really has none."], "caution": "Some of these results are doubtful; see the notes after them.", "values": {"electron_mass_mₑ": 34, "electron_masses_by_direction_mₑ": {"at 2° from a": 24, "along b": 27, "at 2° from the normal to the ab plane": "over 50"}, "electron_density_of_states_mass_mₑ": 28, "effective_density_of_conduction_states_at_300_K_per_cm3": 3.8e+21, "distance_to_the_next_conduction_band_of_its_spin_eV": 0.0, "hole_mass_mₑ": 7.3, "hole_masses_by_direction_mₑ": {"at 5° from a": 5.1, "along b": 5.8, "at 5° from the normal to the ab plane": 23}, "hole_density_of_states_mass_mₑ": 17, "effective_density_of_valence_states_at_300_K_per_cm3": 1.8e+21, "distance_to_the_next_valence_band_of_its_spin_eV": 0.0}, "structure": {"cell": {"a": 5.143, "b": 8.907, "c": 5.142, "beta": 109.47}, "sites": [["Mg", "2a", 0, 0, 0], ["Mg", "4g", 0, 0.3349, 0], ["Mg", "4h", 0, 0.1669, 0.5], ["Ni", "2d", 0, 0.5, 0.5], ["O", "4i", 0.2485, 0, 0.7514], ["O", "8j", 0.2485, 0.1676, 0.2485]], "relaxed_in": "r²SCAN+U (U = 2.4 eV on Ni)", "starting_structure": "a calculated one from the Alexandria database"}, "ground_state": {"method": "r²SCAN+U", "program": "dft", "energy_above_hull_meV_per_atom": 4, "magnetic_order": "antiferromagnetic"}, "notes_on_the_results": {"notes": ["Electrons: 24.0 mₑ at 2° from a, 26.7 along b and 98 at 2° from the normal to the ab plane, with a harmonic mean of 33.6. Their density-of-states mass, with all bands and valleys, is 28.2 mₑ. At the edge's own wavevector, the next band of its spin lies 0.08 eV higher. Among the states within 0.1 eV of the edge, that vertical distance falls to zero.", "The magnetic cell is twice as large as the crystal's primitive cell. That folds the bands, so the next band can be the same one, brought from another wavevector."], "on_the_method": {"known_error": "We have no test on magnets or on bands as narrow as its electrons' and holes', whose masses depend strongly on the functional and the U, and whose real carriers often hop as small polarons."}}, "run_times": {"this_property": ["r²SCAN+U single point with band energies, 6 runs (24 atoms, 196 k-points, spin-polarised): from 24 s (bands at 2 k-points) to 81 s (bands at 320 k-points) on 16 vCPUs, summing to 5.6 min.", "BoltzTraP2, band interpolation and Boltzmann transport (24 atoms, 14 bands, 489 irreducible k-points): 10 s on 4 vCPUs (AMD EPYC).", "Together these used 90 vCPU-minutes."]}}